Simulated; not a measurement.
{"formula": "LaAgPoS", "space_group": "R-3m", "property": "relaxed structure and formation energy", "method": {"name": "r²SCAN+rVV10", "program": "our DFT code", "known_error": "On compounds with a large volume per atom in our tests, it missed measured formation enthalpies by 0.06 eV per atom and volumes by 1.7% on average."}, "notes": ["A learned potential took the relaxation's first steps, and DFT finished it. No distortion of lower symmetry was looked for, except any that an order of spins or orbitals brings, so the crystal may be unstable against one.", "The values with spin–orbit coupling rest on a further run, with no atom moved. All the others leave it out. In our tests on six compounds, our DFT code and VASP differed by 0.01 eV per atom on average in the coupling's effect on the formation energy.", "The hull is built from a list of measured and predicted phases of these elements, in the same method. Most of those were relaxed by a learned potential and then loosely by DFT, which in a few left the potential's cell as it was.", "In our tests the cohesive energies of 22 transition metals missed by 0.4 eV per atom on average, and a compound carries its elements' errors in proportion.", "Without spin–orbit coupling, which lowers free atoms of Tl, Pb, Bi and Po, the cohesive energy is too high.", "The density takes Po's mass number as 209.", "Our list of phases has no other structure of this formula, so none was compared.", "Nearly all the compounds of Po from which the hull is built are copies of like elements' compounds, so a missing competing phase is likelier than usual.", "Polonium has no stable isotope, so this crystal is radioactive.", "Without spin–orbit coupling, the gap in r²SCAN+rVV10 of a compound of Pb, Bi or Po can be far wider than the real one, as it is in PbTe and Bi₂Te₃.", "With spin–orbit coupling a gap in r²SCAN+rVV10 is usually too narrow, so it needn't be nearer the real one than the gap without."], "structure": {"cell": {"a": 4.73, "c": 35.89}, "sites": [["La", "6c", 0, 0, 0.1159], ["Ag", "6c", 0, 0, 0.3087], ["Po", "6c", 0, 0, 0.3899], ["S", "6c", 0, 0, 0.1964]], "relaxed_in": "r²SCAN+rVV10", "before_relaxation": {"source": "a guess, made by putting other elements into another crystal's structure, with its cell estimated from like compounds, by learned potentials and a fit to DFT's volumes", "space_group": "R-3m", "cell": {"a": 4.763, "c": 36.271}, "sites": [["La", "6c", 0, 0, 0.1163], ["Ag", "6c", 0, 0, 0.3091], ["Po", "6c", 0, 0, 0.3901], ["S", "6c", 0, 0, 0.1961]]}}, "values": {"formation_energy_eV_per_atom": -1.354, "energy_above_hull_meV_per_atom": 56, "cohesive_energy_eV_per_atom": 4.58, "band_gap_eV": 1.49, "gap_is_direct": false, "least_direct_gap_eV": 1.67, "density_g_per_cm3": 6.99, "volume_Å3_per_atom": 28.97, "magnetic_order": "none", "formation_energy_with_spin_orbit_eV_per_atom": -1.303, "band_gap_with_spin_orbit_eV": 0.91, "least_direct_gap_with_spin_orbit_eV": 1.17, "dimensions_of_bonding": 3, "is_polar": false, "nearest_neighbours_Å": {"La–S": 2.83, "Ag–Po": 2.91}, "neighbours": {"La": "4 S (3 at 2.83 and 1 at 2.89 Å) and 3 Po at 3.46 Å [LaS₄, all to one side, with angles of 75 and 113°]", "Ag": "4 Po (1 at 2.91 and 3 at 2.96 Å) and 3 Ag at 3.25 Å", "Po": "4 Ag (1 at 2.91 and 3 at 2.96 Å) and 3 La at 3.46 Å", "S": "4 La (3 at 2.83 and 1 at 2.89 Å) [SLa₄ tetrahedron, angles 105 to 113°]"}, "lowest_mixture_of_other_formulas": [{"formula": "La2S3", "space_group": "Pnma", "share_of_atoms": 0.417, "formation_energy_eV_per_atom": -2.538, "structure_is_from": "the Materials Project"}, {"formula": "LaPo3", "space_group": "Cmcm", "share_of_atoms": 0.333, "formation_energy_eV_per_atom": -1.058, "structure_is_by_analogy": true}, {"formula": "Ag", "share_of_atoms": 0.25}], "energy_above_that_mixture_meV_per_atom": 56}, "notes_on_the_results": {"notes": ["Through its 4 S, La shares edges with 3 La, and corners with 6 La (La–S–La 113°). That count leaves out Ag and Po.", "The formation energy is relative to double hcp La, fcc Ag, simple cubic Po and orthorhombic S₈.", "The relaxed crystal is itself among the listed phases, one built by analogy with a form of LaAgTeS.", "No moments survive from a start with parallel spins.", "The band gap is indirect, from the zone-boundary point k = (0, 0, 1.5) to a point near k = (0.3, 0.3, 0). The least direct gap lies at Γ. Here k is in the reciprocal axes of the conventional cell."]}, "run_times": {"relaxation_and_ground_state": ["The learned potential PET-MAD, first guess at the structure, which DFT may not use (8 atoms): 14 s on 4 vCPUs (AMD EPYC).", "Our DFT code, r²SCAN+rVV10 single point, 3 runs (8 atoms): from 15 s (49 k-points) to 52 s (49 k-points, spin-polarised) on 4 vCPUs (Intel Xeon), summing to 99 s.", "Our DFT code, r²SCAN+rVV10 relaxation (8 atoms, 49 k-points, 8 steps): 83 s on 4 vCPUs (Intel Xeon).", "Our DFT code, r²SCAN+rVV10 single point with band energies, 4 runs (8 atoms, 49 k-points): from 16 s (bands at 4 k-points) to 28 s (bands at 57 k-points) on 4 vCPUs (Intel Xeon), summing to 90 s.", "Our DFT code, r²SCAN+rVV10+SOC single point with band energies, 2 runs (8 atoms, 49 k-points): 38 s (bands at 10 k-points) and 2.4 min (with a search for the band edges over many further k-points) on 16 vCPUs (Intel Xeon).", "Together these used 68 vCPU-minutes."]}}